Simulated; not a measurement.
{"material": "Y on BAs(110)", "family": "semiconductors under one contact", "design": {"semiconductor": "BAs", "face": "(110)", "contact": "Y"}, "name": "Y on BAs(110)", "semiconductor": "BAs", "semiconductor_face": "(110)", "contact": "Y", "contact_structure": "hcp", "contact_space_group": "P6_3/mmc", "spin": "none, so any magnetic order is left out", "terminating_element": null, "segregated_element": null, "method": "Periodic cells of alternating semiconductor and contact, each with two interfaces and its own orientation of the contact, which takes the strain. The learned potential PET-MAD chose each cell's endings and arrangement. Our DFT code then relaxed all but the semiconductor's middle in r²SCAN (PAW, 480 eV). A barrier joins r²SCAN's Fermi level to the bulk's HSE06 band edges through the electrostatic potential in that middle, with spin–orbit coupling in the valence edge. It and the interface energy are means of the cell's two interfaces. The interface energy is against the bulk semiconductor and the strained contact, whose strain energy is the learned potential's, at the chemical potentials given, which are in the middle of any range that is left free, and against the pure element for any added atoms. That with no reservoir has each cell at the potentials that favour it least, of those that the two crystals allow. A relaxation has settled once its forces are under 0.12 eV/Å and the next step promises under 0.03 eV, or once they are under 0.35 eV/Å and two steps have gained under 0.03 eV.", "check_against_measurements": {"summary": "The calculated electron barriers were compared with 84 published values, for cleanly laid metals and a few silicides on 16 semiconductors, and their difference between two semiconductors under one contact was 0.42 eV off (root mean square), or 0.38 eV without two partly finished cases. Diamond, SiC, GaN and ZnO were then set aside, as their barriers had been 0.6 to 1.2 eV off in separate checks of changing the contact, and on the other eleven it was 0.30 eV off, against 0.58 eV for predicting none, with barriers that were 0.16 eV too low on average, and nearly 0.4 eV on ZnS, ZnTe and CdTe. The difference between two contacts on one III–V crystal was worse than predicting none, and so was that between two nitrides or other such compounds on Si or Ge. On Ge, counting a later comparison, six of the seven contacts that were calculated under 0.35 eV measure 0.49 to 0.60. The ordered alloys, InAs, GaSb, AlSb, AlP, BP, BAs, BeTe, CdSe, the polar faces of CdS, compound contacts on any of these but Si and Ge, hole barriers, interface energies and the effect of changing the face are unchecked.", "properties": {"electron barrier": {"bar": "missed, with an error in a change of 0.42 eV, against a bar of 0.40 and 1.50 for predicting no change, once two partly finished cases are counted", "least_change_taken_as_resolved": "0.45 eV"}}, "failed": {"a barrier's change between two contacts on one III–V crystal": "an error in a change of 0.22 eV, against a bar of 0.40 and 0.17 for predicting no change", "a barrier's change between two nitrides or other such compounds on Si or Ge": "an error in a change of 0.36 eV, against a bar of 0.40 and 0.26 for predicting no change"}}, "notes": ["arsenic's chemical potential is against its layers as r²SCAN relaxed them, which lie much further apart than in grey arsenic", "every interface is clean and at 0 K; the search lets the outer 3 to 4 Å of each crystal mix, which for a reactive metal can take up most or all of the contact, as that may be only 11 Å thick", "the search is short and can miss the lowest arrangement, and the barriers have no image lowering or band bending", "the k-mesh is shifted to leave out the zone's centre, so states at a band's very edge aren't sampled; a negative barrier means that the Fermi level lies in the band, and its size is rough", "VASP supplied the band edges' small steps from the k-mesh to the true extrema, and the spin–orbit shift"], "caution": "Some of these results are doubtful; see the notes after them.", "electron_barrier_eV": 1.52, "hole_barrier_eV": 0.24, "hse06_band_gap_eV": 1.76, "interface_energy_J_per_m2": -2.73, "interface_energy_with_no_reservoir_J_per_m2": -2.64, "values_are": "means over the cells", "cells_without_a_result": 0, "barrier_standard_error_eV": 0.11, "barrier_standard_error_is": "from the difference between a cell's two interfaces", "chemical_potentials_against_the_elements_eV": {"B": -0.1, "As": -0.1, "Y": 0.0}, "cells": [{"contact_face": "(0001)", "contact_strains_percent": [6.1, 4.0], "area_angstrom2": 64.8, "formula": "As53B47Y25", "electron_barrier_eV": 1.43, "hole_barrier_eV": 0.33, "interface_energy_J_per_m2": -2.81, "k_mesh": [4, 4, 1], "largest_force_eV_per_angstrom": 0.102, "relaxation_settled": true, "thickest_mixed_layer_angstrom": 5.5, "contact_atoms": 25, "contact_atoms_over_3.6_angstrom_from_the_semiconductors": 2, "structure_from_the_learned_potential": {"lattice_angstrom": [[-6.769, 0.0, 0.0], [-3.384, -9.573, 0.0], [1.759, -3.413, 34.105]], "species": ["Y", "Y", "Y", "Y", "Y", "As", "B", "As", "As", "As", "Y", "Y", "Y", "Y", "Y", "B", "As", "B", "As", "As", "As", "B", "B", "As", "As", "B", "As", "B", "As", "B", "B", "B", "As", "B", "As", "B", "As", "B", "As", "B", "As", "B", "As", "B", "As", "B", "As", "B", "As", "B", "As", "B", "As", "B", "As", "B", "As", "B", "As", "B", "As", "B", "As", "B", "As", "B", "As", "B", "As", "B", "As", "B", "As", "B", "As", "B", "As", "B", "As", "B", "As", "B", "As", "B", "As", "B", "As", "B", "B", "As", "B", "As", "B", "As", "As", "B", "As", "B", "As", "B", "As", "As", "B", "Y", "As", "Y", "Y", "Y", "As", "B", "Y", "As", "As", "B", "Y", "Y", "Y", "Y", "Y", "As", "Y", "Y", "Y", "Y", "Y"], "cartesian_positions_angstrom": [[-4.344, -8.64, -14.052], [-7.719, -6.73, -14.051], [-4.376, -4.62, -13.929], [-7.508, -2.88, -13.902], [-4.358, -1.084, -13.859], [-5.409, -6.681, -12.349], [-5.422, -2.848, -12.338], [-2.106, -4.849, -12.306], [-8.946, -8.625, -12.297], [-2.003, -0.974, -12.258], [-6.508, -4.6, -10.847], [-6.645, -8.57, -10.754], [-3.343, -2.887, -10.679], [-6.459, -1.201, -10.612], [-3.248, -6.734, -10.427], [-3.409, -4.715, -8.575], [-1.607, -3.571, -8.522], [-3.405, -0.079, -8.487], [-5.048, -8.374, -8.457], [-5.142, -3.532, -8.46], [-8.446, -8.351, -8.46], [-6.766, -4.854, -8.364], [-3.37, -9.496, -8.332], [-3.388, -5.948, -6.862], [-3.379, -1.207, -6.804], [-1.674, -2.385, -6.779], [-6.764, -1.186, -6.767], [-5.079, -7.167, -6.754], [-6.764, -5.998, -6.742], [-8.456, -7.155, -6.745], [-5.086, -2.375, -6.738], [-6.768, -4.784, -5.057], [-8.468, -8.37, -5.074], [-3.383, -4.778, -5.097], [-5.069, -8.37, -5.074], [-3.382, 0.004, -5.088], [-5.077, -3.589, -5.071], [-6.77, 0.006, -5.056], [-1.688, -3.586, -5.088], [-5.077, -2.393, -3.384], [-6.769, -5.983, -3.384], [-1.692, -2.393, -3.384], [-3.384, -5.983, -3.384], [-5.077, -7.18, -3.384], [-3.384, -1.197, -3.384], [-8.461, -7.18, -3.384], [-6.769, -1.197, -3.384], [-3.384, 0.0, -1.692], [-5.077, -3.59, -1.692], [-6.769, 0.0, -1.692], [-1.692, -3.59, -1.692], [-3.384, -4.786, -1.692], [-5.077, -8.376, -1.692], [-6.769, -4.786, -1.692], [-8.461, -8.376, -1.692], [-5.077, -7.18, 0.0], [-3.384, -1.197, 0.0], [-8.461, -7.18, 0.0], [-6.769, -1.197, 0.0], [-1.692, -2.393, 0.0], [-3.384, -5.983, 0.0], [-5.077, -2.393, 0.0], [-6.769, -5.983, 0.0], [-3.384, -4.786, 1.692], [-5.077, -8.376, 1.692], [-6.769, -4.786, 1.692], [-8.461, -8.376, 1.692], [-6.769, 0.0, 1.692], [-1.692, -3.59, 1.692], [-3.384, 0.0, 1.692], [-5.077, -3.59, 1.692], [-1.692, -2.393, 3.384], [-3.384, -5.983, 3.384], [-5.077, -2.393, 3.384], [-6.769, -5.983, 3.384], [-8.461, -7.18, 3.384], [-6.769, -1.197, 3.384], [-5.077, -7.18, 3.384], [-3.384, -1.197, 3.384], [-6.767, 0.006, 5.057], [-1.692, -3.586, 5.08], [-3.397, 0.003, 5.084], [-5.079, -3.603, 5.068], [-6.765, -4.785, 5.071], [-8.47, -8.366, 5.074], [-3.388, -4.777, 5.081], [-5.076, -8.372, 5.08], [-5.089, -2.417, 6.737], [-1.705, -2.368, 6.751], [-6.754, -1.211, 6.749], [-5.062, -7.16, 6.777], [-3.418, -1.213, 6.766], [-8.452, -7.184, 6.771], [-6.78, -5.977, 6.783], [-3.362, -5.951, 6.812], [-10.095, -9.541, 8.32], [-5.044, -8.528, 8.403], [-6.822, -9.558, 8.408], [-1.675, -3.513, 8.51], [-6.886, -4.813, 8.504], [-8.483, -8.295, 8.531], [-5.165, -3.481, 8.54], [-3.321, -4.704, 8.547], [-5.092, -6.116, 9.526], [-2.938, -0.823, 10.247], [-6.93, -1.671, 10.429], [-8.446, -6.16, 10.646], [-3.537, -3.378, 10.974], [-8.938, -9.044, 11.729], [-4.286, -1.093, 11.754], [-5.998, -8.357, 12.091], [-4.171, -5.982, 12.26], [-7.755, -3.665, 12.397], [-0.416, -0.13, 12.758], [-5.639, -1.96, 13.735], [-2.16, -1.213, 14.0], [-6.307, -5.539, 14.136], [-2.864, -7.875, 14.219], [-2.863, -4.486, 14.416], [-6.831, -8.267, 15.067], [-8.153, -6.343, 17.093], [-4.732, -4.268, 17.149], [-1.279, -2.623, 17.126], [-4.729, -0.524, 16.992], [-4.778, -8.112, 17.106]]}, "structure_relaxed_in_r2scan": {"lattice_angstrom": [[-6.769, 0.0, 0.0], [-3.384, -9.573, 0.0], [1.777, -3.42, 34.185]], "species": ["Y", "Y", "Y", "Y", "Y", "As", "B", "As", "As", "As", "Y", "Y", "Y", "Y", "Y", "B", "As", "B", "As", "As", "As", "B", "B", "As", "As", "B", "As", "B", "As", "B", "B", "B", "As", "B", "As", "B", "As", "B", "As", "B", "As", "B", "As", "B", "As", "B", "As", "B", "As", "B", "As", "B", "As", "B", "As", "B", "As", "B", "As", "B", "As", "B", "As", "B", "As", "B", "As", "B", "As", "B", "As", "B", "As", "B", "As", "B", "As", "B", "As", "B", "As", "B", "As", "B", "As", "B", "As", "B", "B", "As", "B", "As", "B", "As", "As", "B", "As", "B", "As", "B", "As", "As", "B", "Y", "As", "Y", "Y", "Y", "As", "B", "Y", "As", "As", "B", "Y", "Y", "Y", "Y", "Y", "As", "Y", "Y", "Y", "Y", "Y"], "cartesian_positions_angstrom": [[-4.331, -8.624, -14.031], [-7.713, -6.718, -14.045], [-4.362, -4.588, -13.948], [-7.519, -2.872, -13.897], [-4.342, -1.08, -13.891], [-5.404, -6.665, -12.365], [-5.431, -2.84, -12.363], [-2.081, -4.836, -12.302], [-8.89, -8.618, -12.319], [-1.988, -0.969, -12.256], [-6.479, -4.595, -10.829], [-6.612, -8.56, -10.76], [-3.323, -2.879, -10.677], [-6.394, -1.167, -10.641], [-3.237, -6.728, -10.474], [-3.42, -4.741, -8.612], [-1.625, -3.566, -8.506], [-3.417, -0.11, -8.505], [-5.043, -8.39, -8.459], [-5.118, -3.524, -8.449], [-8.46, -8.378, -8.477], [-6.77, -4.797, -8.335], [-3.381, -9.517, -8.33], [-3.396, -5.946, -6.86], [-3.385, -1.206, -6.79], [-1.682, -2.388, -6.767], [-6.771, -1.198, -6.747], [-5.076, -7.169, -6.755], [-6.769, -6.008, -6.766], [-8.474, -7.158, -6.759], [-5.091, -2.373, -6.73], [-6.77, -4.788, -5.058], [-8.469, -8.369, -5.082], [-3.386, -4.789, -5.099], [-5.072, -8.37, -5.077], [-3.384, 0.003, -5.087], [-5.078, -3.594, -5.074], [-6.773, 0.009, -5.058], [-1.694, -3.594, -5.089], [-5.077, -2.393, -3.384], [-6.769, -5.983, -3.384], [-1.692, -2.393, -3.384], [-3.384, -5.983, -3.384], [-5.077, -7.18, -3.384], [-3.384, -1.197, -3.384], [-8.461, -7.18, -3.384], [-6.769, -1.197, -3.384], [-3.384, 0.0, -1.692], [-5.077, -3.59, -1.692], [-6.769, 0.0, -1.692], [-1.692, -3.59, -1.692], [-3.384, -4.786, -1.692], [-5.077, -8.376, -1.692], [-6.769, -4.786, -1.692], [-8.461, -8.376, -1.692], [-5.077, -7.18, 0.0], [-3.384, -1.197, 0.0], [-8.461, -7.18, 0.0], [-6.769, -1.197, 0.0], [-1.692, -2.393, 0.0], [-3.384, -5.983, 0.0], [-5.077, -2.393, 0.0], [-6.769, -5.983, 0.0], [-3.384, -4.786, 1.692], [-5.077, -8.376, 1.692], [-6.769, -4.786, 1.692], [-8.461, -8.376, 1.692], [-6.769, 0.0, 1.692], [-1.692, -3.59, 1.692], [-3.384, 0.0, 1.692], [-5.077, -3.59, 1.692], [-1.692, -2.393, 3.384], [-3.384, -5.983, 3.384], [-5.077, -2.393, 3.384], [-6.769, -5.983, 3.384], [-8.461, -7.18, 3.384], [-6.769, -1.197, 3.384], [-5.077, -7.18, 3.384], [-3.384, -1.197, 3.384], [-6.769, 0.01, 5.058], [-1.691, -3.59, 5.078], [-3.393, 0.005, 5.083], [-5.075, -3.603, 5.068], [-6.764, -4.785, 5.069], [-8.468, -8.368, 5.075], [-3.384, -4.778, 5.082], [-5.072, -8.369, 5.088], [-5.088, -2.406, 6.73], [-1.7, -2.374, 6.74], [-6.758, -1.206, 6.739], [-5.058, -7.155, 6.775], [-3.405, -1.214, 6.766], [-8.454, -7.182, 6.763], [-6.784, -5.978, 6.776], [-3.361, -5.951, 6.819], [-10.081, -9.583, 8.366], [-5.014, -8.51, 8.434], [-6.783, -9.554, 8.404], [-1.67, -3.5, 8.498], [-6.888, -4.803, 8.495], [-8.449, -8.332, 8.505], [-5.184, -3.463, 8.524], [-3.335, -4.708, 8.56], [-5.122, -6.079, 9.586], [-2.943, -0.826, 10.251], [-6.921, -1.684, 10.461], [-8.494, -6.111, 10.502], [-3.518, -3.369, 10.965], [-8.978, -9.035, 11.767], [-4.288, -1.089, 11.777], [-5.991, -8.375, 12.068], [-4.144, -5.982, 12.294], [-7.726, -3.718, 12.375], [-0.435, -0.102, 12.818], [-5.657, -1.959, 13.726], [-2.182, -1.2, 14.04], [-6.317, -5.534, 14.18], [-2.859, -7.847, 14.258], [-2.854, -4.452, 14.412], [-6.839, -8.285, 15.092], [-8.209, -6.341, 17.096], [-4.708, -4.269, 17.139], [-1.21, -2.68, 17.123], [-4.729, -0.497, 17.015], [-4.766, -8.163, 17.132]]}}, {"contact_face": "(10-10)", "contact_strains_percent": [6.1, -3.0], "area_angstrom2": 64.8, "formula": "As53B45Y27", "electron_barrier_eV": 1.6, "hole_barrier_eV": 0.16, "interface_energy_J_per_m2": -2.64, "rough_electron_barriers_at_the_semiconductors_upper_and_lower_faces_from_the_field_in_its_middle_eV": [1.83, 1.37], "k_mesh": [4, 4, 1], "largest_force_eV_per_angstrom": 0.084, "relaxation_settled": true, "thickest_mixed_layer_angstrom": 5.7, "contact_atoms": 27, "contact_atoms_over_3.6_angstrom_from_the_semiconductors": 2, "structure_from_the_learned_potential": {"lattice_angstrom": [[6.769, 0.0, 0.0], [0.0, 9.573, 0.0], [-0.18, -0.697, 34.666]], "species": ["Y", "Y", "As", "Y", "Y", "Y", "As", "Y", "Y", "Y", "As", "Y", "As", "B", "B", "B", "As", "As", "B", "B", "As", "As", "B", "As", "As", "As", "B", "As", "B", "B", "B", "As", "B", "As", "B", "As", "B", "As", "B", "As", "B", "As", "B", "As", "B", "As", "B", "As", "B", "As", "B", "As", "B", "As", "B", "As", "B", "As", "B", "As", "B", "As", "B", "As", "B", "As", "B", "As", "B", "As", "B", "As", "B", "As", "B", "As", "B", "As", "B", "As", "B", "As", "B", "As", "B", "As", "B", "B", "B", "B", "As", "As", "As", "As", "As", "As", "B", "B", "B", "B", "As", "As", "Y", "Y", "Y", "Y", "As", "As", "As", "As", "Y", "Y", "Y", "Y", "Y", "As", "Y", "Y", "Y", "Y", "Y", "Y", "Y", "Y", "Y"], "cartesian_positions_angstrom": [[0.442, 9.002, -15.704], [2.507, 6.301, -14.345], [6.184, 1.092, -13.629], [4.52, 3.391, -13.502], [5.17, 8.219, -12.556], [1.751, 9.106, -12.445], [1.891, 3.874, -12.314], [6.696, 5.537, -10.973], [3.265, 5.896, -10.807], [6.729, 1.996, -10.82], [3.504, 8.694, -10.256], [3.387, 2.503, -10.231], [0.104, 8.462, -10.194], [5.131, 7.391, -10.108], [6.753, 4.663, -8.534], [3.372, 4.699, -8.531], [1.656, 5.895, -8.486], [5.07, 5.964, -8.446], [3.409, 0.074, -8.429], [0.036, 9.562, -8.425], [1.66, 1.257, -8.428], [5.145, 1.242, -8.404], [1.686, 7.168, -6.805], [3.406, 3.588, -6.792], [6.758, 3.606, -6.777], [3.374, 8.378, -6.792], [5.076, 7.203, -6.757], [0.009, 8.359, -6.76], [1.684, 2.418, -6.736], [5.102, 2.394, -6.712], [0.005, -0.001, -5.074], [5.078, 5.99, -5.076], [0.004, 4.8, -5.08], [5.077, 1.188, -5.055], [3.379, -0.004, -5.082], [1.697, 5.992, -5.089], [3.387, 4.798, -5.082], [1.693, 1.202, -5.065], [1.692, 2.393, -3.384], [0.0, 8.376, -3.384], [1.692, 7.18, -3.384], [0.0, 3.59, -3.384], [5.077, 2.393, -3.384], [3.384, 8.376, -3.384], [5.077, 7.18, -3.384], [3.384, 3.59, -3.384], [3.384, 4.786, -1.692], [1.692, 1.197, -1.692], [3.384, 0.0, -1.692], [1.692, 5.983, -1.692], [0.0, 4.786, -1.692], [5.077, 1.197, -1.692], [0.0, 0.0, -1.692], [5.077, 5.983, -1.692], [5.077, 7.18, 0.0], [3.384, 3.59, 0.0], [5.077, 2.393, 0.0], [3.384, 8.376, 0.0], [1.692, 7.18, 0.0], [0.0, 3.59, 0.0], [1.692, 2.393, 0.0], [0.0, 8.376, 0.0], [0.0, 0.0, 1.692], [5.077, 5.983, 1.692], [0.0, 4.786, 1.692], [5.077, 1.197, 1.692], [3.384, 0.0, 1.692], [1.692, 5.983, 1.692], [3.384, 4.786, 1.692], [1.692, 1.197, 1.692], [1.692, 2.393, 3.384], [0.0, 8.376, 3.384], [1.692, 7.18, 3.384], [0.0, 3.59, 3.384], [5.077, 2.393, 3.384], [3.384, 8.376, 3.384], [5.077, 7.18, 3.384], [3.384, 3.59, 3.384], [3.381, 4.789, 5.078], [1.693, 1.192, 5.073], [3.383, -0.0, 5.08], [1.69, 5.989, 5.072], [-0.005, 4.793, 5.079], [5.076, 1.19, 5.074], [0.001, 0.003, 5.068], [5.071, 5.99, 5.07], [1.68, 2.389, 6.752], [5.071, 2.385, 6.751], [5.08, 7.198, 6.763], [1.686, 7.198, 6.768], [6.76, 3.586, 6.77], [3.384, 3.589, 6.775], [6.762, 8.414, 6.794], [3.382, 8.421, 6.824], [1.691, 5.956, 8.453], [5.107, 5.979, 8.46], [3.41, 4.746, 8.462], [0.005, 4.716, 8.471], [6.731, 0.042, 8.48], [3.363, 0.096, 8.523], [1.652, 1.336, 8.562], [5.074, 1.338, 8.569], [1.663, 8.369, 9.962], [4.989, 8.371, 10.058], [1.752, 3.855, 10.358], [5.06, 3.868, 10.432], [3.51, 6.152, 11.734], [3.427, 2.001, 11.875], [6.762, 8.738, 12.223], [0.096, 3.893, 12.837], [1.232, 1.372, 13.359], [5.772, 6.442, 13.507], [2.256, 7.65, 13.814], [4.779, 0.677, 13.972], [3.024, 4.209, 13.914], [0.015, 8.612, 15.627], [4.579, 7.134, 16.668], [-0.147, 3.738, 15.766], [2.223, 0.58, 16.522], [5.557, 1.109, 17.415], [1.375, 6.353, 16.845], [3.344, 3.687, 17.415], [3.573, 8.905, 19.431], [5.775, 5.207, 19.283], [1.119, 2.153, 19.746]]}, "structure_relaxed_in_r2scan": {"lattice_angstrom": [[6.769, 0.0, 0.0], [0.0, 9.573, 0.0], [-0.1, -0.685, 34.71]], "species": ["Y", "Y", "As", "Y", "Y", "Y", "As", "Y", "Y", "Y", "As", "Y", "As", "B", "B", "B", "As", "As", "B", "B", "As", "As", "B", "As", "As", "As", "B", "As", "B", "B", "B", "As", "B", "As", "B", "As", "B", "As", "B", "As", "B", "As", "B", "As", "B", "As", "B", "As", "B", "As", "B", "As", "B", "As", "B", "As", "B", "As", "B", "As", "B", "As", "B", "As", "B", "As", "B", "As", "B", "As", "B", "As", "B", "As", "B", "As", "B", "As", "B", "As", "B", "As", "B", "As", "B", "As", "B", "B", "B", "B", "As", "As", "As", "As", "As", "As", "B", "B", "B", "B", "As", "As", "Y", "Y", "Y", "Y", "As", "As", "As", "As", "Y", "Y", "Y", "Y", "Y", "As", "Y", "Y", "Y", "Y", "Y", "Y", "Y", "Y", "Y"], "cartesian_positions_angstrom": [[0.348, 8.895, -15.69], [2.558, 6.247, -14.341], [6.174, 1.071, -13.687], [4.403, 3.196, -13.634], [5.065, 8.305, -12.488], [1.685, 9.144, -12.436], [1.839, 3.948, -12.377], [6.854, 5.742, -10.928], [3.455, 5.702, -10.832], [6.672, 2.184, -10.827], [3.375, 8.608, -10.224], [3.313, 2.35, -10.307], [0.056, 8.566, -10.19], [5.111, 7.414, -10.11], [6.767, 4.629, -8.591], [3.394, 4.633, -8.554], [1.698, 5.876, -8.512], [5.097, 5.958, -8.452], [3.353, 0.057, -8.434], [-0.002, 9.58, -8.401], [1.621, 1.256, -8.403], [5.101, 1.224, -8.419], [1.692, 7.148, -6.834], [3.399, 3.577, -6.778], [6.754, 3.594, -6.795], [3.365, 8.379, -6.785], [5.068, 7.191, -6.775], [0.004, 8.351, -6.761], [1.679, 2.414, -6.721], [5.085, 2.383, -6.722], [0.003, -0.01, -5.073], [5.072, 5.988, -5.079], [-0.003, 4.793, -5.095], [5.078, 1.184, -5.059], [3.38, -0.006, -5.078], [1.692, 5.986, -5.096], [3.384, 4.789, -5.087], [1.69, 1.197, -5.058], [1.692, 2.393, -3.384], [0.0, 8.376, -3.384], [1.692, 7.18, -3.384], [0.0, 3.59, -3.384], [5.077, 2.393, -3.384], [3.384, 8.376, -3.384], [5.077, 7.18, -3.384], [3.384, 3.59, -3.384], [3.384, 4.786, -1.692], [1.692, 1.197, -1.692], [3.384, 0.0, -1.692], [1.692, 5.983, -1.692], [0.0, 4.786, -1.692], [5.077, 1.197, -1.692], [0.0, 0.0, -1.692], [5.077, 5.983, -1.692], [5.077, 7.18, 0.0], [3.384, 3.59, 0.0], [5.077, 2.393, 0.0], [3.384, 8.376, 0.0], [1.692, 7.18, 0.0], [0.0, 3.59, 0.0], [1.692, 2.393, 0.0], [0.0, 8.376, 0.0], [0.0, 0.0, 1.692], [5.077, 5.983, 1.692], [0.0, 4.786, 1.692], [5.077, 1.197, 1.692], [3.384, 0.0, 1.692], [1.692, 5.983, 1.692], [3.384, 4.786, 1.692], [1.692, 1.197, 1.692], [1.692, 2.393, 3.384], [0.0, 8.376, 3.384], [1.692, 7.18, 3.384], [0.0, 3.59, 3.384], [5.077, 2.393, 3.384], [3.384, 8.376, 3.384], [5.077, 7.18, 3.384], [3.384, 3.59, 3.384], [3.384, 4.786, 5.082], [1.694, 1.194, 5.076], [3.385, -0.003, 5.082], [1.694, 5.987, 5.078], [-0.001, 4.789, 5.082], [5.077, 1.194, 5.079], [0.001, -0.002, 5.072], [5.074, 5.988, 5.077], [1.688, 2.393, 6.746], [5.081, 2.391, 6.751], [5.081, 7.18, 6.766], [1.692, 7.18, 6.771], [6.769, 3.589, 6.779], [3.388, 3.592, 6.786], [6.768, 8.396, 6.79], [3.385, 8.402, 6.819], [1.687, 5.981, 8.502], [5.105, 5.987, 8.496], [3.403, 4.746, 8.522], [0.006, 4.717, 8.517], [6.754, 0.034, 8.493], [3.377, 0.089, 8.532], [1.666, 1.326, 8.546], [5.087, 1.329, 8.556], [1.694, 8.428, 10.016], [5.03, 8.417, 10.054], [1.738, 3.761, 10.313], [5.059, 3.775, 10.37], [3.481, 6.06, 11.807], [3.424, 1.813, 11.884], [6.757, 8.685, 12.28], [-0.012, 3.774, 12.897], [1.227, 1.3, 13.418], [5.787, 6.392, 13.536], [2.239, 7.557, 13.898], [4.762, 0.566, 14.089], [3.124, 4.08, 13.877], [0.052, 8.538, 15.749], [4.65, 6.986, 16.742], [-0.053, 3.736, 15.845], [2.29, 0.516, 16.566], [5.678, 1.07, 17.572], [1.474, 6.323, 16.98], [3.447, 3.588, 17.419], [3.517, 8.771, 19.4], [5.802, 5.152, 19.422], [1.221, 2.113, 19.754]]}}], "notes_on_the_results": {"notes": ["in cells 1 and 2 the two interfaces together are rich in the semiconductor's anions, as the search could choose among a face's endings and add atoms; a real contact with fewer to draw on could have another barrier", "at hole barriers under 0.23 eV the Fermi level is inside r²SCAN's own valence band, whose holes may hold the barrier up", "in all of its cells the two crystals have mixed, so the interface isn't abrupt: the barrier there is that of the mixed layer found, and not of the contact's own crystal and face, and the interface energy includes the heat of that reaction, as far as this thin cell and short search let it go", "the search could add or remove atoms at the chemical potentials given, as if from a reservoir, and the interface energy includes what that gained; had the two crystals been their only source, with pure elements left over, the same cells would give −2.64 J/m², or less if those elements reacted in turn"]}, "run_times": ["structure search with the learned potential PET-MAD, 2 runs (125 atoms): 402 to 629 s each on 16 vCPUs (AMD EPYC, Intel Xeon).", "r²SCAN relaxation in our DFT code, 2 runs (125 atoms): 116 to 136 s each on 16 vCPUs (AMD EPYC, Intel Xeon).", "r²SCAN single point in our DFT code (125 atoms): 552 s on 16 vCPUs (AMD EPYC).", "r²SCAN single point in our DFT code (125 atoms): 116 s on 16 vCPUs (AMD EPYC)."]}